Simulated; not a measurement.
{"material": "amorphous Sc₀.₇Nb₀.₃O₁.₈ on GaN", "family": "amorphous insulators on GaN and silicon carbide", "design": {"channel": "GaN", "host": "Sc", "guest": "Nb", "share": 0.3, "nitrogen": 0}, "what": "one cell of amorphous Sc₀.₇Nb₀.₃O₁.₈", "formula": "Nb11Sc25O65", "method": "Quenched from the melt with the learned potential PET-MAD, which also gave the vibrations, and relaxed with its cell in r²SCAN (our DFT code). The gap with vibrations is from one snapshot, so its difference from the gap at rest is noisy. A gap is at Γ. It passes over one filled level for every 20 anions, and up to as many empty ones that are spread over fewer than ten atoms. Our DFT code is version 0.2.0, and VASP is version 6.6.1, in our patched build r10. PET-MAD gives forces in two ways, as the gradient of its energy and by a quicker direct prediction, which needn't agree with it. This cell was quenched with the gradient, and the glasses in the method's own check against measurements with the direct forces. The optical permittivity is from r²SCAN in VASP.", "check_against_measurements": {"summary": "Barriers for holes were compared with 18 photoemission values from three groups, mostly of simple oxides on GaN. A change of insulator within one group's values was 0.63 eV off, against 1.03 eV for predicting no change, but among the metal oxides alone it was hardly better than predicting no change. Barriers for electrons failed the same check (1.6 eV off, no better than no change), and oxynitrides, the interface's own dipole and the other properties are unchecked.", "properties": {"barrier for holes": {"bar": "missed, with an error in a change of 0.63 eV, where 0.5 was allowed and predicting no change gives 1.03", "least_change_taken_as_resolved": "0.65 eV"}}, "failed": {"barrier for electrons": "an error in a change of 1.63 eV, against a bar of 0.50 and 1.60 for predicting no change"}}, "known_limit": "Against 12 measured cases on GaN and SiC, ten of this method's conduction edges were within about 0.8 eV, as often high as low. MgO's was about 3 eV too low, and that of an oxide of Al and Ti 1.5 eV too high. So a change in the barrier for electrons between insulators was no better than predicting none.", "caveats": ["By our own rule, a cell is partly crystallised if its cations' strongest Bragg peak is over half a perfect crystal's. Glassy ones have 0.15 to 0.4 of it, and some lie between.", "The hybrid's gaps of these glasses can miss those of real films by about 2 eV either way. Silica's is 9.9 eV against a measured 8.9 (Afanas'ev and Stesmans, 2000), and MgO's barriers on GaN are 2.3 eV for holes and 0.1 for electrons, against a measured 1.2 and 2.8 (Supardan and colleagues, 2019)."], "quench_ps": 13.8, "partly_crystallised": false, "density_g_cm3": 3.871, "optical_permittivity_zz": 4.194, "gap_ev": {"r2scan": 3.826, "hse06": 4.906, "dielectric_dependent_pbe0": 5.571, "dielectric_dependent_pbe0_with_vibrations": 5.288}, "cations": {"Nb": {"anions_around": 5.455, "median_bond_angstrom": 1.921}, "Sc": {"anions_around": 5.72, "median_bond_angstrom": 2.093}}, "largest_force_left_ev_angstrom": 0.045, "structure_from_learned_potential": {"lattice_angstrom": [[11.087, 0.0, 0.0], [0.0, 11.087, 0.0], [0.0, 0.0, 11.087]], "sites_fractional": [["O", 0.8881, 0.7633, 0.2896], ["O", 0.6135, 0.2809, 0.2573], ["O", 0.4647, 0.3407, 0.7976], ["O", 0.9496, 0.8877, 0.5984], ["Sc", 0.2279, 0.299, 0.1621], ["Sc", 0.3274, 0.0618, 0.5364], ["O", 0.6136, 0.4093, 0.6004], ["Sc", 0.5955, 0.0755, 0.5811], ["O", 0.1214, 0.7866, 0.2919], ["O", 0.7019, 0.1163, 0.7402], ["Nb", 0.9799, 0.0511, 0.0511], ["O", 0.1114, 0.4085, 0.0626], ["Sc", 0.9135, 0.6586, 0.8693], ["O", 0.9281, 0.9756, 0.3752], ["O", 0.3794, 0.1556, 0.1672], ["Nb", 0.2145, 0.5016, 0.9142], ["Nb", 0.6278, 0.7342, 0.8473], ["Sc", 0.7702, 0.2531, 0.1386], ["O", 0.2547, 0.6286, 0.0114], ["Sc", 0.4897, 0.5054, 0.6841], ["O", 0.5063, 0.5308, 0.1148], ["Sc", 0.0823, 0.2548, 0.6464], ["Sc", 0.9955, 0.3613, 0.4028], ["Nb", 0.5036, 0.4081, 0.9521], ["O", 0.1, 0.9214, 0.0633], ["O", 0.4699, 0.9456, 0.5185], ["O", 0.0954, 0.6821, 0.5499], ["O", 0.4013, 0.5881, 0.5512], ["O", 0.2171, 0.0038, 0.3864], ["O", 0.3548, 0.7942, 0.7058], ["Sc", 0.9699, 0.5604, 0.5875], ["O", 0.9142, 0.128, 0.1908], ["O", 0.7227, 0.1862, 0.4941], ["Nb", 0.9344, 0.4947, 0.1587], ["O", 0.3363, 0.3829, 0.9989], ["O", 0.9288, 0.975, 0.8753], ["O", 0.126, 0.2823, 0.3047], ["O", 0.4277, 0.0791, 0.6991], ["O", 0.0431, 0.7706, 0.8046], ["O", 0.6215, 0.3179, 0.0147], ["Sc", 0.776, 0.9151, 0.2519], ["Sc", 0.0624, 0.1128, 0.3171], ["Nb", 0.8382, 0.1308, 0.827], ["Nb", 0.4496, 0.5281, 0.2774], ["O", 0.35, 0.8972, 0.1858], ["O", 0.8722, 0.9087, 0.1022], ["O", 0.3051, 0.7822, 0.4761], ["Sc", 0.3781, 0.7451, 0.0753], ["O", 0.1945, 0.9683, 0.7128], ["Sc", 0.9917, 0.7977, 0.4376], ["Sc", 0.3235, 0.2226, 0.7827], ["O", 0.8756, 0.3001, 0.7867], ["O", 0.8521, 0.5602, 0.7276], ["O", 0.7231, 0.9545, 0.5571], ["O", 0.5971, 0.5129, 0.3588], ["O", 0.9633, 0.1016, 0.6913], ["O", 0.37, 0.6798, 0.2633], ["O", 0.0189, 0.1673, 0.9338], ["Sc", 0.8685, 0.0653, 0.525], ["Nb", 0.0345, 0.9245, 0.7414], ["O", 0.7812, 0.5532, 0.1992], ["O", 0.5581, 0.5463, 0.8639], ["O", 0.8416, 0.4301, 0.5136], ["Nb", 0.27, 0.8475, 0.3304], ["O", 0.8742, 0.3726, 0.0473], ["O", 0.8454, 0.3414, 0.2871], ["O", 0.6371, 0.7439, 0.4693], ["O", 0.6255, 0.0335, 0.2463], ["Nb", 0.5108, 0.1498, 0.2756], ["Sc", 0.274, 0.0203, 0.0634], ["O", 0.0712, 0.4138, 0.5665], ["O", 0.5896, 0.6846, 0.6866], ["O", 0.9712, 0.6327, 0.0592], ["O", 0.32, 0.0883, 0.9027], ["O", 0.8618, 0.6828, 0.5006], ["Sc", 0.7422, 0.6552, 0.358], ["O", 0.3265, 0.8697, 0.9519], ["O", 0.5431, 0.8915, 0.8198], ["Sc", 0.7536, 0.7867, 0.6046], ["O", 0.4606, 0.1577, 0.4368], ["Sc", 0.7704, 0.4079, 0.6779], ["O", 0.7752, 0.7958, 0.7877], ["O", 0.018, 0.5157, 0.2993], ["O", 0.0011, 0.1895, 0.4767], ["O", 0.3524, 0.3991, 0.2721], ["O", 0.1409, 0.1267, 0.1343], ["Sc", 0.4806, 0.7685, 0.5476], ["Sc", 0.0075, 0.3436, 0.9197], ["Sc", 0.0008, 0.7875, 0.1455], ["Sc", 0.7019, 0.3493, 0.4172], ["O", 0.6664, 0.7679, 0.2304], ["Nb", 0.379, 0.9348, 0.8021], ["O", 0.5397, 0.7483, 0.0021], ["O", 0.7494, 0.6541, 0.9542], ["O", 0.7969, 0.13, 0.9925], ["O", 0.165, 0.3195, 0.8138], ["O", 0.0536, 0.5248, 0.8612], ["Sc", 0.6564, 0.648, 0.1036], ["O", 0.3008, 0.5412, 0.7726], ["Sc", 0.2543, 0.6597, 0.6279], ["O", 0.2467, 0.2036, 0.615]]}, "structure_after_r2scan": {"lattice_angstrom": [[10.908, 0.084, -0.009], [0.084, 11.217, 0.017], [-0.009, 0.017, 11.17]], "sites_fractional": [["O", 0.8872, 0.7637, 0.2877], ["O", 0.6092, 0.2816, 0.2603], ["O", 0.4655, 0.3425, 0.7985], ["O", 0.9533, 0.8864, 0.5962], ["Sc", 0.2285, 0.2966, 0.1638], ["Sc", 0.3243, 0.0625, 0.5325], ["O", 0.6117, 0.4106, 0.599], ["Sc", 0.5934, 0.076, 0.5851], ["O", 0.1223, 0.7887, 0.2895], ["O", 0.6952, 0.1216, 0.7457], ["Nb", 0.9786, 0.0527, 0.0513], ["O", 0.1116, 0.4089, 0.0644], ["Sc", 0.9187, 0.6566, 0.8661], ["O", 0.9258, 0.9736, 0.3746], ["O", 0.3773, 0.1564, 0.1679], ["Nb", 0.216, 0.5019, 0.918], ["Nb", 0.6312, 0.7339, 0.8438], ["Sc", 0.7714, 0.2553, 0.1437], ["O", 0.2547, 0.629, 0.0119], ["Sc", 0.4882, 0.5065, 0.6862], ["O", 0.5094, 0.5308, 0.1101], ["Sc", 0.0767, 0.2515, 0.6489], ["Sc", 0.9942, 0.356, 0.4033], ["Nb", 0.5081, 0.4094, 0.9507], ["O", 0.1006, 0.9222, 0.062], ["O", 0.4686, 0.947, 0.52], ["O", 0.0959, 0.6785, 0.547], ["O", 0.3997, 0.5951, 0.5594], ["O", 0.2167, 0.0016, 0.3836], ["O", 0.3552, 0.8004, 0.706], ["Sc", 0.9704, 0.5569, 0.5815], ["O", 0.9124, 0.1269, 0.192], ["O", 0.7191, 0.1849, 0.4966], ["Nb", 0.9421, 0.4961, 0.1567], ["O", 0.3386, 0.3856, 0.9985], ["O", 0.9255, 0.9747, 0.8762], ["O", 0.1256, 0.276, 0.3038], ["O", 0.4271, 0.0786, 0.6988], ["O", 0.0489, 0.7675, 0.8], ["O", 0.6239, 0.3177, 0.017], ["Sc", 0.7728, 0.9134, 0.2516], ["Sc", 0.0607, 0.1091, 0.3171], ["Nb", 0.8355, 0.1324, 0.8287], ["Nb", 0.4485, 0.528, 0.2697], ["O", 0.3537, 0.8978, 0.1845], ["O", 0.8702, 0.9117, 0.1031], ["O", 0.3042, 0.7839, 0.4748], ["Sc", 0.3776, 0.7479, 0.0722], ["O", 0.1906, 0.9697, 0.7219], ["Sc", 0.9929, 0.7962, 0.4357], ["Sc", 0.325, 0.2218, 0.7828], ["O", 0.8754, 0.3005, 0.7871], ["O", 0.8559, 0.5605, 0.7237], ["O", 0.7231, 0.9556, 0.5649], ["O", 0.5943, 0.5157, 0.3569], ["O", 0.9575, 0.099, 0.6913], ["O", 0.3687, 0.6801, 0.2597], ["O", 0.0184, 0.1653, 0.9315], ["Sc", 0.8674, 0.0636, 0.5242], ["Nb", 0.0307, 0.9225, 0.7435], ["O", 0.7846, 0.5532, 0.1986], ["O", 0.5691, 0.5424, 0.8604], ["O", 0.8392, 0.4298, 0.5134], ["Nb", 0.2732, 0.846, 0.3276], ["O", 0.8767, 0.3726, 0.0527], ["O", 0.8417, 0.3368, 0.2931], ["O", 0.6379, 0.7501, 0.4665], ["O", 0.6239, 0.0349, 0.2504], ["Nb", 0.5085, 0.1514, 0.2784], ["Sc", 0.2756, 0.0211, 0.063], ["O", 0.0696, 0.4074, 0.5665], ["O", 0.5914, 0.6858, 0.6853], ["O", 0.9764, 0.6346, 0.0614], ["O", 0.3244, 0.0896, 0.9038], ["O", 0.8624, 0.6817, 0.4961], ["Sc", 0.7405, 0.6558, 0.3556], ["O", 0.3276, 0.8726, 0.9515], ["O", 0.5467, 0.8911, 0.8188], ["Sc", 0.7561, 0.7867, 0.6024], ["O", 0.4556, 0.1587, 0.4378], ["Sc", 0.7703, 0.4108, 0.6787], ["O", 0.781, 0.7934, 0.7846], ["O", 0.0202, 0.5102, 0.3003], ["O", 0.0007, 0.1858, 0.4768], ["O", 0.3507, 0.4005, 0.2687], ["O", 0.1385, 0.1254, 0.1325], ["Sc", 0.4799, 0.771, 0.5484], ["Sc", 0.0077, 0.3414, 0.9204], ["Sc", 0.0007, 0.79, 0.1444], ["Sc", 0.6978, 0.3486, 0.4212], ["O", 0.6627, 0.767, 0.2254], ["Nb", 0.38, 0.9383, 0.8025], ["O", 0.5394, 0.7434, 0.9954], ["O", 0.7557, 0.6564, 0.9522], ["O", 0.7969, 0.1332, 0.9938], ["O", 0.1652, 0.3185, 0.8159], ["O", 0.0514, 0.5205, 0.8655], ["Sc", 0.6607, 0.6479, 0.1], ["O", 0.3002, 0.5444, 0.7766], ["Sc", 0.2524, 0.6671, 0.6345], ["O", 0.2431, 0.1991, 0.6185]]}, "run_times": ["r²SCAN and HSE06 on the channel's crystal in our DFT code (4 atoms): 11 s on 16 vCPUs (Intel Xeon).", "melt and quench of the insulator on the channel with PET-MAD, 10 runs (289 atoms): 1,295 to 3,880 s each on 16 vCPUs (AMD EPYC).", "r²SCAN relaxation of the stack in our DFT code, 10 runs (379 atoms): 426 to 874 s each on 16 vCPUs (AMD EPYC, Intel Xeon).", "melt, quench and vibrations of the glass with PET-MAD, on its energy's gradient, 6 runs (101 atoms): 2,980 to 3,266 s each on 4 vCPUs (AMD EPYC).", "r²SCAN relaxation of the glass in our DFT code, 6 runs (101 atoms): 115 to 374 s each on 16 vCPUs (AMD EPYC, Intel Xeon).", "levels of the glass in our DFT code, once with HSE06 and twice with dielectric-dependent PBE0, 6 runs (101 atoms): 223 to 520 s each on 16 vCPUs (AMD EPYC, Intel Xeon)."]}